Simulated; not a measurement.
{"formula": "Na2HPO3·5H2O", "space_group": "Pmn2_1", "property": "relaxed structure and formation energy", "method": {"name": "r²SCAN+rVV10", "program": "dft", "known_error": "On layered crystals in our tests, it missed measured formation enthalpies by 0.08 eV per atom and volumes by 1.9% on average. Its competing phases and elements may have used any of our builds. Put on one zero, their energies agreed within 0.13 meV per atom in nine of ten, but about one magnetic run in fifty ended in another state."}, "notes": ["The hull is built from a list of measured and predicted phases of these elements, in the same method. Most of those were relaxed by a learned potential and then loosely by DFT, which in a few left the potential's cell as it was.", "The formation energy leaves out zero-point energy, which matters with so much hydrogen.", "A label such as Na1 counts that element's sites, in the structure's order.", "The formation energy is relative to bcc Na, H₂ molecules, black P (measured enthalpies usually start from red P or else from white P, which lies higher) and O₂ molecules.", "Our list of phases has no other structure of this formula, so none was compared.", "The gap in r²SCAN+rVV10 is typically 20 to 30% too narrow, by our tests."], "structure": {"cell": {"a": 7.061, "b": 6.401, "c": 8.981}, "sites": [["Na", "2a", 0, 0.0076, 0], ["Na", "2a", 0, 0.963, 0.424], ["H", "2a", 0, 0.3972, 0.4972], ["H", "4b", 0.1113, 0.6841, 0.1935], ["H", "4b", 0.1673, 0.9453, 0.7569], ["H", "4b", 0.2169, 0.3454, 0.8977], ["H", "4b", 0.208, 0.7137, 0.7969], ["H", "4b", 0.2517, 0.3651, 0.0683], ["P", "2a", 0, 0.3527, 0.6512], ["O", "2a", 0, 0.1162, 0.6669], ["O", "2a", 0, 0.776, 0.192], ["O", "4b", 0.1796, 0.4557, 0.7141], ["O", "4b", 0.2304, 0.8565, 0.8307], ["O", "4b", 0.2371, 0.2631, 0.9882]], "relaxed_in": "r²SCAN+rVV10", "before_relaxation": {"source": "a measured one from the Crystallography Open Database", "space_group": "Pmn2_1", "cell": {"a": 7.19, "b": 6.447, "c": 9.23}, "sites": [["Na", "2a", 0, 0.0075, 0], ["Na", "2a", 0, 0.9644, 0.4221], ["H", "2a", 0, 0.397, 0.5047], ["H", "4b", 0.09, 0.691, 0.1967], ["H", "4b", 0.172, 0.929, 0.7637], ["H", "4b", 0.206, 0.355, 0.9127], ["H", "4b", 0.218, 0.748, 0.7887], ["H", "4b", 0.237, 0.358, 0.0587], ["P", "2a", 0, 0.3511, 0.6517], ["O", "2a", 0, 0.1158, 0.6641], ["O", "2a", 0, 0.7757, 0.1892], ["O", "4b", 0.1754, 0.4533, 0.7121], ["O", "4b", 0.2311, 0.8576, 0.8265], ["O", "4b", 0.2354, 0.2647, 0.9849]]}}, "values": {"formation_energy_eV_per_atom": -1.379, "energy_above_hull_meV_per_atom": 10, "cohesive_energy_eV_per_atom": 3.85, "band_gap_eV": 5.94, "gap_is_direct": false, "least_direct_gap_eV": 5.97, "density_g_per_cm3": 1.77, "volume_Å3_per_atom": 9.23, "magnetic_order": "none", "dimensions_of_bonding": 2, "is_polar": true, "nearest_neighbours_Å": {"H–O": 0.98, "H–P": 1.41, "P–O": 1.52, "Na–O": 2.27}, "neighbours": {"Na1": "5 O (1 at 2.27, 2 at 2.34 and 2 at 2.43 Å) [NaO₅ square pyramid; 1 more O at 3.07 Å]", "Na2": "6 O at 2.38 to 2.42 Å and 7 H at 2.82 to 2.86 Å", "H1": "1 P at 1.41 Å and 1 Na at 2.86 Å", "H2": "1 O at 0.98 Å, facing 1 O at 1.74 Å (O–H···O 172°)", "H3, H4, H5 and H6": "1 O at 0.98 Å, facing 1 O at 1.80 to 1.82 Å (O–H···O 162 to 173°)", "P": "1 H at 1.41 Å and 3 O (1 at 1.52 and 2 at 1.54 Å)", "O1": "1 P at 1.52 Å and 1 Na at 2.39 Å", "O2, O4 and O5": "2 H at 0.98 Å (105 to 106° apart) and 2 Na at 2.27 to 2.43 Å (Na–O–Na 97 to 109°)", "O3": "1 P at 1.54 Å"}, "shortest_distances_of_other_pairs_Å": {"Na–Na": 3.6}, "lowest_mixture_of_other_formulas": [{"formula": "Na2HPO4·7H2O", "space_group": "P2_1/c", "share_of_atoms": 0.659, "formation_energy_eV_per_atom": -1.386, "structure_is_from": "the Materials Project"}, {"formula": "Na2HPO4·H2O", "space_group": "P-1", "share_of_atoms": 0.25, "formation_energy_eV_per_atom": -1.902, "structure_is_from": "the Materials Project"}, {"formula": "H2", "space_group": "I4/mmm", "share_of_atoms": 0.091, "formation_energy_eV_per_atom": -0.004, "structure_is_from": "the Materials Project"}], "energy_above_that_mixture_meV_per_atom": 10}, "measured": ["Measured at an unlisted temperature: a = 7.190 Å, b = 6.447 Å and c = 9.230 Å (Brodalla et al., Zeitschrift für anorganische und allgemeine Chemie 439, 265, 1978; COD 1527187). The relaxed volume is 5.1% smaller. In the measured cell, the relaxed fractional coordinates put every atom but H within 0.04 Å of its measured place, and every H within 0.24 Å. A measured place of H is often rough, above all where it was found with X-rays, which hardly see H and put it too near the atom that it is bonded to.", "Measured: formation enthalpy -684.2 kcal/mol for Na2HPO3(H2O)5, or -1.349 eV/atom (298 K).", "Measured: formation enthalpy -684.2 kcal/mol for Na2HPO3(H2O)5 (298 K).", "Measured: formation enthalpy -1.349 eV/atom (298 K).", "Measured: volume 9.72 Å³/atom (diffraction).", "Measured: volume 9.40 Å³/atom (diffraction)."], "notes_on_the_results": {"notes": ["DFT reaches this structure both by itself and after a learned potential has taken the relaxation's first steps. No distortion of lower symmetry was looked for, except any that an order of spins or orbitals brings, so the crystal may be unstable against one.", "Its volume ends 5% smaller than in the measured structure from which it began. The calculation leaves out thermal and zero-point expansion.", "Through its 5 O, Na1 shares edges with 2 Na, and a corner with 1 Na (Na–O–Na 109°). Through its 6 O, Na2 shares edges with 2 Na, and corners with 1 Na (Na–O–Na 109°) and 1 P. Through its 3 O, P shares a corner with 1 Na.", "The strongest bonds, judged by their lengths, form layers, and the shortest contact between those is H–O at 1.81 Å. Between atoms other than H it is O–O at 2.78 Å.", "The relaxed crystal is itself among the listed phases, one from the Materials Project, and the Materials Project or the COD lists a sample in its space group.", "No moments survive from a start with parallel spins.", "The band gap is indirect, from the zone-boundary point k = (0, 0.5, 0) to Γ. The least direct gap lies at Γ. Here k is in the reciprocal axes of the conventional cell."]}, "run_times": {"relaxation_and_ground_state": ["The learned potential PET-MAD, first guess at the structure, which DFT may not use (44 atoms): 15 s on 4 vCPUs (AMD EPYC).", "r²SCAN+rVV10 single point, 2 runs (44 atoms, 24 k-points, spin-polarised): 14 to 17 s each on 16 vCPUs (AMD EPYC).", "r²SCAN+rVV10 relaxation, 3 runs (44 atoms): from 15 s (96 k-points, 2 steps) to 18 s (3×3×3 k-mesh, 8 steps) on 16 vCPUs (AMD EPYC), summing to 50 s.", "r²SCAN+rVV10 single point with band energies, 2 runs (44 atoms, 24 k-points): 9 s (bands at 8 k-points) and 19 s (bands at 52 k-points) on 16 vCPUs (AMD EPYC).", "Together these used 30 vCPU-minutes."]}}